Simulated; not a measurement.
{"formula": "BaYb2CuO5", "space_group": "Pnma", "property": "a first look at the mean thermal expansion and, from orthorhombic up, each axis's", "method": {"name": "quasi-harmonic phonons in a learned potential, starting from the crystal as relaxed in r²SCAN", "program": "the learned potential PET-OMat", "settings": {"potential": "PET-OMat"}, "run_in": "PET-OMat", "by_quantity": ["bulk modulus: PET-OMat, Reuss's bound at 300 K, on a structure that the potential relaxed and DFT didn't", "Grüneisen parameter: PET-OMat, quasi-harmonic to first order, on a structure that the potential relaxed and DFT didn't, at 300 K", "heat capacity: PET-OMat, quasi-harmonic to first order, at constant pressure, on a structure that the potential relaxed and DFT didn't, at 300 K", "linear thermal expansion: PET-OMat, quasi-harmonic to first order, on a structure that the potential relaxed and DFT didn't, at 300 K; a mean over directions", "mean linear thermal expansion: PET-OMat, quasi-harmonic to first order, on a structure that the potential relaxed and DFT didn't; a mean over directions"], "in_general": "The potential, not DFT, relaxes the crystal, whose phonons are calculated with it pulled and pushed. Grüneisen's relation gives the expansion, at the volume of 0 K. A potential's phonons can change erratically with strain. Which axis expands most is often wrong. The potential gives the forces and stresses. Our own scripts relax the crystal and take its compliance and force constants by finite differences, phonopy interpolates those, and the scripts sum over the modes.", "caveats": ["The phonons are on a dense mesh, with the crystal pulled and pushed a little. The axes are those of its cell in Pnma, with a = 12.11, b = 5.63 and c = 7.11 Å. The values along them are very unsure: the length of our pulls alone can part two equivalent directions by 10 × 10⁻⁶/K, as it did when hcp Zr was treated as orthorhombic. It leaves out electrons, spins, defects, melting and other changes of phase, and any anharmonicity beyond the modes' shift with strain.", "This first-order formula was chosen here over the full quasi-harmonic one because it matched measured expansions better, and this crystal may have been among those compared."]}, "values": {"mean_linear_thermal_expansion_at_300_K_by_a_learned_potential_in_10⁻⁶/K": 13.0, "mean_linear_thermal_expansion_from_300_to_1000_K_by_a_learned_potential_in_10⁻⁶/K": 14.3, "mean_Grüneisen_parameter_at_300_K_by_a_learned_potential": 1.78, "thermal_pressure_coefficient_at_300_K_by_a_learned_potential_in_MPa/K": 4.64, "Reuss_bulk_modulus_at_300_K_by_a_learned_potential_in_GPa": "113.5 (and 123.3 at 0 K without vibrations)", "heat_capacity_at_constant_pressure_at_300_K_by_a_learned_potential_in_J/(K·mol_of_atoms)": 21.8, "thermal_expansion_along_a_at_300_K_by_a_learned_potential_in_10⁻⁶/K": 10.7, "thermal_expansion_along_b_at_300_K_by_a_learned_potential_in_10⁻⁶/K": 11.5, "thermal_expansion_along_c_at_300_K_by_a_learned_potential_in_10⁻⁶/K": 17.0}, "structure": {"cell": {"a": 12.027, "b": 5.596, "c": 7.081}, "sites": [["Ba", "4c", 0.0959, 0.25, 0.0689], ["Yb", "4c", 0.213, 0.25, 0.6152], ["Yb", "4c", 0.4264, 0.25, 0.8961], ["Cu", "4c", 0.3391, 0.25, 0.2819], ["O", "4c", 0.399, 0.25, 0.5837], ["O", "8d", 0.0682, 0.5052, 0.663], ["O", "8d", 0.2284, 0.0035, 0.3575]], "relaxed_in": "r²SCAN", "starting_structure": "a measured one from the Crystallography Open Database"}, "notes_on_the_results": {"notes": ["Thermal expansion, quasi-harmonic to first order, in the learned potential PET-OMat, which learned PBE. The potential itself relaxed the crystal, to 13.47 Å³ per atom, and every value here is for that structure, which DFT didn't relax. The phonons are on a dense mesh, with the crystal pulled and pushed a little. The axes are those of its cell in Pnma, with a = 12.11, b = 5.63 and c = 7.11 Å. The values along them are very unsure: the length of our pulls alone can part two equivalent directions by 10 × 10⁻⁶/K, as it did when hcp Zr was treated as orthorhombic. It leaves out electrons, spins, defects, melting and other changes of phase, and any anharmonicity beyond the modes' shift with strain. PET-OMat takes no spins as input, and learned mostly from parallel ones. PET-OMat learned Yb at one fixed valence.", "At 300 K the mean linear coefficient is 13.0 × 10⁻⁶/K: 10.7 along a, 11.5 along b and 17.0 along c. The mean coefficient is 7.5 at 100 K, 11.4 at 200 K, 13.8 at 400 K, 14.1 at 500 K, 14.5 at 700 K and 14.7 at 1000 K, and averages 14.3 from 300 to 1000 K. The modes and the stiffness are kept as at 0 K, so a real crystal's coefficient usually rises further when hot.", "At 300 K the coefficient is the mean Grüneisen parameter, 1.78, times the heat capacity, 2.61 J/(K cm³), over three times the bulk modulus, 118.6 GPa by Reuss's bound, all at the volume that zero-point motion gives at 0 K. The first two multiply to the thermal pressure coefficient, by which the pressure rises at fixed volume: 4.64 MPa/K.", "The lowest third of the modes, at 104 cm⁻¹ on average and with 52% of their kinetic energy on Yb, have a Grüneisen parameter of 2.19, and add 6.1 × 10⁻⁶/K to the mean coefficient. For the middle third (63% on O, and so perhaps on both sides of a gap in the spectrum) those are 1.60 and 4.1, and for the highest (439 cm⁻¹, 97% on O) 1.43 and 2.9.", "If the cell were held, the thermal pressure would grow by 4.65 along a, 4.95 along b and 4.47 along c, in MPa/K. The compliances that turn that into strain, at the volume of 0 K, are S₁₁ = 5.90, S₂₂ = 4.07, S₃₃ = 7.99, S₁₂ = −0.80, S₁₃ = −2.85 and S₂₃ = −1.11 per TPa.", "Zero-point motion changes the static crystal's volume by +0.74%, and warming to 300 K by a further +0.77%. That takes the bulk modulus from the static crystal's 123.3 GPa to 113.5. The heat capacity at 300 K is 21.3 J/(K·mol of atoms) at constant volume, and 21.8 at constant pressure."]}, "run_times": {"this_calculation": ["The learned potential PET-OMat, relaxation (36 atoms): 10 s on 4 vCPUs (AMD EPYC).", "The learned potential PET-OMat, relaxation, and quasi-harmonic phonons in supercells (36-atom unit cell): 5.1 min on 16 vCPUs (AMD EPYC).", "Together these used 82 vCPU-minutes."]}}